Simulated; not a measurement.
{"formula": "ZrTi6Ge4", "space_group": "R-3m", "property": "electric field gradients and quadrupole couplings", "method": {"name": "r²SCAN", "program": "dft", "known_error": "In our tests on 74 crystals, none a known magnet or with a U, 83 quadrupole couplings lay typically 10% from the measured ones, but small ones can be far off, and in four salts with nearly degenerate d orbitals Fe's Mössbauer splittings were mostly 1.6 to 3 times too large."}, "notes": ["The gradients are for atoms at rest. Vzz is the tensor's principal value of largest size. A coupling is the size of eQVzz/h, for the isotope's tabulated quadrupole moment Q (Stone, IAEA, INDC(NDS)-0833, 2021). A site's number counts its element's sites in the structure's order.", "The gradients are those of the magnetic state, whose order, uneven filling of the orbitals or slight distortion can give a site a gradient or an asymmetry that the structure's symmetry forbids. Where it makes a site's atoms differ, the largest is given. An NQR line leaves out the hyperfine field of that order, which would split it."], "caution": "Some of these results are doubtful; see the notes after them.", "structure": {"cell": {"a": 5.468, "c": 21.211}, "sites": [["Zr", "3a", 0, 0, 0], ["Ti", "18h", 0.1653, 0.8347, 0.4369], ["Ge", "6c", 0, 0, 0.1269], ["Ge", "6c", 0, 0, 0.3329]], "relaxed_in": "r²SCAN", "starting_structure": "a calculated one from the Open Quantum Materials Database"}, "values": {"sites": {"Zr": {"Vzz_1e21_V_per_m2": -8.48, "asymmetry": 0.0, "isotope": "91Zr", "quadrupole_coupling_size_MHz": 36.1, "highest_NQR_line_MHz": 10.8}, "Ti": {"Vzz_1e21_V_per_m2": -3.24, "asymmetry": 0.44, "Vzz_axis": "at 41° to its shortest bond (to Ge)", "isotope": "49Ti", "quadrupole_coupling_size_MHz": 19.4, "highest_NQR_line_MHz": 4.07}, "Ge1": {"Vzz_1e21_V_per_m2": -3.13, "asymmetry": 0.0, "isotope": "73Ge", "quadrupole_coupling_size_MHz": 14.8, "highest_NQR_line_MHz": 2.47}, "Ge2": {"Vzz_1e21_V_per_m2": -13.8, "asymmetry": 0.0, "isotope": "73Ge", "quadrupole_coupling_size_MHz": 65.2, "highest_NQR_line_MHz": 10.9}}}, "ground_state": {"method": "r²SCAN", "program": "dft", "energy_above_hull_meV_per_atom": 116, "magnetic_order": "ferromagnetic", "kind_of_order_is_decided_in_this_method": false}, "notes_on_the_results": {"notes": ["At Zr, Ge1 and Ge2, a coarser mesh of k-points may change the gradient by up to a quarter, or by 0.04 × 10²¹ V/m² where it is small.", "The remaining notes are on the crystal's structure and ground state.", "The magnetic order is undecided, since the lowest states are too close to rank with confidence. DFT often gives a metal weak moments that the real one lacks, so this one's may not be real."]}, "run_times": {"this_property": ["r²SCAN single point with electric field gradients, 2 runs (11 atoms, spin-polarised): 33 s (675 k-points) and 60 s (1,323 k-points) on 16 vCPUs (Intel Xeon)."]}}